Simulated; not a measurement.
{"subject": "A step of wet etching: the Si–O bond of Si(OH)₂F–OSi(OH)₃, attacked in water by water, helped by NH₃, with 3 further water molecules", "context": "The cluster is a free molecule that stands for one site of SiO₂, with no lattice to hold it. The etchant is met in ammonia and the SC-1 clean. Clusters and etchants are crossed systematically, so this needn't be a workable etch, and one step's rate isn't a film's etch rate.", "cluster_smiles": "O[Si](O)(O)[O:2][Si:1](O)(O)F", "etchant_smiles": "[OH2:3].N", "numbered_atoms": "1 is the centre, 2 leaves it, and 3 or an atom like it attacks. Protons on N, O, S and halogens are free to move, so the names are of the starting forms.", "total_charge": 0, "method": {"search": "A learned potential (OrbMol-v2), with a correction for the solvent that we fitted to DFT, searched at random for the complexes, intermediates and saddles, with protons passing directly or by way of the other molecules. It kept only paths on which the named etchant breaks the named bond, though a water may bind the centre too, and which leave the cluster's other bonds whole. So an attack by another of the molecules, on another bond or on a capping group may be faster. Most of that search ran on a quicker network that we taught to copy the potential, which then refined the lowest. All structures are closed shells, so no path by way of radicals, or of the solid's own electrons and holes, was searched.", "structures_and_vibrations": "B3LYP-D4 in PySCF, in a C-PCM continuum of water with SMD's radii (but at least 2 Å for metals), then converged the lowest candidates, followed each saddle downhill to both its ends by relaxations in short steps, and gave the vibrations, by differences of its forces. Its basis is def2-SVP on H to F, and def2-TZVP on heavier atoms without the main groups' f functions, with diffuse functions on N, chalcogens and halogens. Every structure, vibration and energy here is from DFT or beyond. ", "energies": "Final energies are single points by PySCF, in the def2-TZVPD basis with density fitting, in SMD's continuum of water at 25 °C, with SMD18's radii for Br and I and at least 2 Å for each metal. Elements past Kr have def2's scalar-relativistic core potentials, and there is no other relativity, no spin–orbit coupling and no counterpoise correction. The second continuum is C-PCM, with 1.2 times the van der Waals radii (1.32 Å for H, and at least 2.4 Å for metals) and no surface tensions. The values in a vacuum are on the same structures. There most ions with two or more negative charges don't bind their last electrons, which only the basis holds in. CCSD(T) is a composite estimate of its basis limit in a vacuum, with ωB97M-V's solvation energy added: Hartree–Fock in quadruple zeta, MP2's correlation extrapolated from triple and quadruple zeta (both by PySCF), and Psi4's DLPNO-CCSD(T) less its local MP2 in triple zeta, with its normal cut-offs, but for a tight one on pairs and looser ones on triples. The bases are jun-cc-pV(n+d)Z for H, B to F and Al to Cl, cc-pwCVnZ for the d block, and aug-cc-pwCVnZ less its highest diffuse shell for the heavier p block, with core potentials from Cu on. The d block's outer cores and the heavier p block's d shells are correlated, and other cores are frozen. On 14 small reactions of ours, the local approximation was 0.014 eV (0.6% of their mean size) from canonical CCSD(T) on average, and at most 0.04 eV (3%), and bound every complex a little too weakly.", "charges_and_bond_orders": "Charges, Wiberg's bond orders (both in intrinsic atomic orbitals) and frontier levels are ωB97M-V's in SMD. Atoms are numbered by their lines in that point's own structure, and angles are in degrees.", "free_energies": "A free energy adds to each method's energy the zero-point and thermal terms of a rigid rotor and harmonic oscillator, with Grimme's free-rotor entropy for soft modes, at 1 mol/L. Each state is the lowest arrangement that was found for it, with no symmetry number or entropy of conformers, so values are for one bond. Changes of conformer and of hydrogen bonds, the moves of protons away from an intermediate's centre or within the reactants' and products' complexes, and a metal's uptake of water are all taken to be fast.", "barriers_and_rates": "The barrier is the largest rise in free energy along the path, from the separate reactants, their complex, or any intermediate that is reached before that rise's top. B3LYP-D4, with estimated thermal terms, judges which minima off the path are so reached. But where such a minimum seemed deep enough to raise the barrier, and its way in lay within about 30 kJ/mol of that top, ωB97M-V at 25 °C settles it for all methods. Every method's barrier is along the path that is lowest by ωB97M-V, which needn't be its own lowest. Rates are Eyring's, with no tunnelling or recrossing. The continuum is that of pure water at 25 °C at every temperature, which is a rough stand-in for a hot or concentrated bath, and its own entropy is counted in the energy. Bringing molecules together costs a gas's entropy here, so a barrier from the separate reactants probably grows too fast with temperature, by roughly 15 kJ/mol in 100 K, and these rates give no reliable activation energy."}, "known_errors": "These calculations missed their check against measurements, in every method. On 31 measured rates of molecules in water, ωB97M-V's barriers are 13 kJ/mol (17%) off on average, which is over a hundredfold in rate. It orders 49 of 53 clearly different pairs of molecules' rates rightly, but its differences are about as far off as the measured ones are large. Against 19 etch rates of Si, Ge and their compounds, each taken as one site's barrier, it's 27 kJ/mol (30%) off, and orders only 16 of 21 clear pairs rightly, so it doesn't predict selectivities. Its 22 activation energies are 30 kJ/mol (51%) too low on average. No molecule tested an oxidation, fluoride's attack on Si, or any bond of Si or Ge but Si–O, and nothing tested HfO₂, ZrO₂, a low-k film or any III–V compound but AlN. For Si–O bonds, ωB97M-V's barriers are 13 kJ/mol (19%) too high on average for four methylsiloxanes with H₃O⁺ and OH⁻, but 30 (30%) too low against six etch rates of silica. Water's own path also runs in such a bath, so a barrier above water's doesn't mean that this etchant slows the step. In our own tests, three new searches in place of the one, with an earlier and less thorough way of following them up, moved 102 barriers by 4 kJ/mol (6%) on average, 13 of them by over 10, and by at most 26. Converging and vibrating the structures again in a triple-zeta basis on every atom moved 21 smaller cases' barriers by 1.2 kJ/mol (1.4%) on average, and by at most 4. The forces leave out the grid's response. Adding it, on a finer grid, moved 34 structures' free energies by 0.3 kJ/mol on average (0.4% of a typical barrier), and by at most 3.", "separate_reactants": {"about": "The zero of every level is the cluster alone at 1 mol/L, and the etchant together with its waters at 1 mol/L, each in the continuum.", "cluster": {"centre": "Si6", "centre's_charge": 2.04, "centre's_neighbours": [{"atoms": "Si6–O5", "group": "O(Si), which leaves", "length_ang": 1.609, "bond_order": 0.73, "charge": -1.03, "hydrogen_bonds_accepted": 0}, {"atoms": "Si6–O7", "group": "OH", "length_ang": 1.621, "bond_order": 0.78, "charge": -0.91, "hydrogen_bonds_accepted": 0, "angle_from_the_leaving_atom": 114}, {"atoms": "Si6–O8", "group": "OH", "length_ang": 1.618, "bond_order": 0.78, "charge": -0.91, "hydrogen_bonds_accepted": 0, "angle_from_the_leaving_atom": 109}, {"atoms": "Si6–F9", "group": "F", "length_ang": 1.608, "bond_order": 0.63, "charge": -0.58, "hydrogen_bonds_accepted": 0, "angle_from_the_leaving_atom": 106}], "highest_filled_eV": -11.588, "lowest_empty_eV": 0.46, "imaginary_modes_counted_as_real_per_cm": ["20i"]}, "etchant_with_its_waters": {"molecules": "NH₃ + 4 H₂O", "highest_filled_eV": -10.638, "imaginary_modes_counted_as_real_per_cm": ["34i"]}}, "mechanism": "associative: the centre takes a new group, and the bond breaks afterwards", "lowest_path_found": [{"point": "the reactants' complex", "molecules": "Si₂H₄O₆F⁻ + NH₄⁺ + 4 H₂O", "free_energy_at_25_C_kJ_per_mol": {"ωB97M-V": -4.2, "PBE0-D3(BJ)": -13.4, "r²SCAN-D4": -17.0, "LC-ωPBE-D3(BJ)": -4.8, "ωB97M-V in C-PCM": -3.6}, "energy_without_thermal_terms_by_ωB97M-V_kJ_per_mol": -86.2, "centre": "Si6", "centre's_charge": 1.94, "centre's_neighbours": [{"atoms": "Si6–O5", "group": "O(Si), which leaves", "length_ang": 1.643, "bond_order": 0.68, "charge": -1.03, "hydrogen_bonds_accepted": 0}, {"atoms": "Si6–O7", "group": "O", "length_ang": 1.583, "bond_order": 0.94, "charge": -1.04, "hydrogen_bonds_accepted": 3, "angle_from_the_leaving_atom": 113}, {"atoms": "Si6–O8", "group": "OH", "length_ang": 1.641, "bond_order": 0.74, "charge": -0.94, "hydrogen_bonds_accepted": 0, "angle_from_the_leaving_atom": 109}, {"atoms": "Si6–F9", "group": "F", "length_ang": 1.62, "bond_order": 0.6, "charge": -0.6, "hydrogen_bonds_accepted": 0, "angle_from_the_leaving_atom": 104}], "imaginary_modes_counted_as_real_per_cm": ["3i"]}, {"point": "saddle 1", "what": "Between the two ends of its descents, Si6–O10 forms.", "unstable_mode_per_cm": "145i", "that_mode_mostly_changes": ["Si6–O10"], "free_energy_at_25_C_kJ_per_mol": {"ωB97M-V": 37.7, "PBE0-D3(BJ)": 35.9, "r²SCAN-D4": 27.1, "LC-ωPBE-D3(BJ)": 41.3, "ωB97M-V in C-PCM": 42.3}, "energy_without_thermal_terms_by_ωB97M-V_kJ_per_mol": -53.6, "centre": "Si6", "centre's_charge": 1.94, "centre's_neighbours": [{"atoms": "Si6–O5", "group": "O(Si), which leaves", "length_ang": 1.626, "bond_order": 0.73, "charge": -1.03, "hydrogen_bonds_accepted": 0}, {"atoms": "Si6–O7", "group": "OH", "length_ang": 1.642, "bond_order": 0.74, "charge": -0.9, "hydrogen_bonds_accepted": 1, "angle_from_the_leaving_atom": 116}, {"atoms": "Si6–O8", "group": "OH", "length_ang": 1.648, "bond_order": 0.75, "charge": -0.91, "hydrogen_bonds_accepted": 0, "angle_from_the_leaving_atom": 117}, {"atoms": "Si6–F9", "group": "F", "length_ang": 1.659, "bond_order": 0.55, "charge": -0.62, "hydrogen_bonds_accepted": 0, "angle_from_the_leaving_atom": 100}, {"atoms": "Si6–O10", "group": "OH₂", "length_ang": 2.262, "bond_order": 0.22, "charge": -0.74, "hydrogen_bonds_accepted": 0, "angle_from_the_leaving_atom": 86}]}, {"point": "intermediate 1", "what": "an adduct", "molecules": "Si₂H₆O₇F⁻ + NH₄⁺ + 3 H₂O", "free_energy_at_25_C_kJ_per_mol": {"ωB97M-V": 34.4, "PBE0-D3(BJ)": 30.6, "r²SCAN-D4": 21.5, "LC-ωPBE-D3(BJ)": 32.5, "ωB97M-V in C-PCM": 41.0}, "energy_without_thermal_terms_by_ωB97M-V_kJ_per_mol": -56.7, "centre": "Si6", "centre's_charge": 1.92, "centre's_neighbours": [{"atoms": "Si6–O5", "group": "O(Si), which leaves", "length_ang": 1.64, "bond_order": 0.69, "charge": -1.03, "hydrogen_bonds_accepted": 0}, {"atoms": "Si6–O7", "group": "OH", "length_ang": 1.659, "bond_order": 0.73, "charge": -0.92, "hydrogen_bonds_accepted": 0, "angle_from_the_leaving_atom": 117}, {"atoms": "Si6–O8", "group": "OH", "length_ang": 1.663, "bond_order": 0.72, "charge": -0.92, "hydrogen_bonds_accepted": 0, "angle_from_the_leaving_atom": 120}, {"atoms": "Si6–F9", "group": "F", "length_ang": 1.734, "bond_order": 0.48, "charge": -0.62, "hydrogen_bonds_accepted": 1, "angle_from_the_leaving_atom": 93}, {"atoms": "Si6–O10", "group": "OH₂", "length_ang": 1.899, "bond_order": 0.39, "charge": -0.72, "hydrogen_bonds_accepted": 0, "angle_from_the_leaving_atom": 92}]}, {"point": "saddle 2", "what": "Between the two ends of its descents, H15 moves from O13 to O1 and H28 moves from O10 to O13.", "unstable_mode_per_cm": "785i", "that_mode_mostly_changes": ["O13–H15", "O1–H15"], "free_energy_at_25_C_kJ_per_mol": {"ωB97M-V": 37.9, "PBE0-D3(BJ)": 29.2, "r²SCAN-D4": 17.1, "LC-ωPBE-D3(BJ)": 34.9, "ωB97M-V in C-PCM": 39.0}, "energy_without_thermal_terms_by_ωB97M-V_kJ_per_mol": -45.5, "centre": "Si6", "centre's_charge": 1.92, "centre's_neighbours": [{"atoms": "Si6–O5", "group": "O(Si), which leaves", "length_ang": 1.653, "bond_order": 0.68, "charge": -1.03, "hydrogen_bonds_accepted": 0}, {"atoms": "Si6–O7", "group": "OH", "length_ang": 1.664, "bond_order": 0.7, "charge": -0.9, "hydrogen_bonds_accepted": 1, "angle_from_the_leaving_atom": 116}, {"atoms": "Si6–O8", "group": "OH", "length_ang": 1.666, "bond_order": 0.73, "charge": -0.91, "hydrogen_bonds_accepted": 0, "angle_from_the_leaving_atom": 118}, {"atoms": "Si6–F9", "group": "F", "length_ang": 1.697, "bond_order": 0.51, "charge": -0.65, "hydrogen_bonds_accepted": 0, "angle_from_the_leaving_atom": 95}, {"atoms": "Si6–O10", "group": "OH₂", "length_ang": 1.923, "bond_order": 0.38, "charge": -0.74, "hydrogen_bonds_accepted": 0, "angle_from_the_leaving_atom": 90}], "other_changing_bonds": [{"atoms": "O1–H15", "length_ang": 1.175, "bond_order": 0.45}, {"atoms": "O10–H28", "length_ang": 1.073, "bond_order": 0.57}, {"atoms": "O13–H15", "length_ang": 1.248, "bond_order": 0.4}, {"atoms": "O13–H28", "length_ang": 1.408, "bond_order": 0.27}]}, {"point": "intermediate 2", "what": "an adduct", "molecules": "Si₂H₆O₇F⁻ + NH₄⁺ + 3 H₂O", "free_energy_at_25_C_kJ_per_mol": {"ωB97M-V": -1.5, "PBE0-D3(BJ)": -0.3, "r²SCAN-D4": -7.6, "LC-ωPBE-D3(BJ)": -3.4, "ωB97M-V in C-PCM": 1.9}, "energy_without_thermal_terms_by_ωB97M-V_kJ_per_mol": -92.7, "centre": "Si6", "centre's_charge": 1.91, "centre's_neighbours": [{"atoms": "Si6–O5", "group": "O(Si), which leaves", "length_ang": 1.746, "bond_order": 0.52, "charge": -1.03, "hydrogen_bonds_accepted": 1}, {"atoms": "Si6–O7", "group": "OH", "length_ang": 1.688, "bond_order": 0.66, "charge": -0.88, "hydrogen_bonds_accepted": 1, "angle_from_the_leaving_atom": 89}, {"atoms": "Si6–O8", "group": "OH", "length_ang": 1.682, "bond_order": 0.68, "charge": -0.89, "hydrogen_bonds_accepted": 1, "angle_from_the_leaving_atom": 90}, {"atoms": "Si6–F9", "group": "F", "length_ang": 1.744, "bond_order": 0.48, "charge": -0.66, "hydrogen_bonds_accepted": 0, "angle_from_the_leaving_atom": 179}, {"atoms": "Si6–O14", "group": "OH", "length_ang": 1.686, "bond_order": 0.68, "charge": -0.89, "hydrogen_bonds_accepted": 1, "angle_from_the_leaving_atom": 91}]}, {"point": "saddle 3", "what": "Between the two ends of its descents, Si6–O5 breaks.", "unstable_mode_per_cm": "150i", "that_mode_mostly_changes": ["O5–Si6"], "free_energy_at_25_C_kJ_per_mol": {"ωB97M-V": 35.0, "PBE0-D3(BJ)": 31.7, "r²SCAN-D4": 24.6, "LC-ωPBE-D3(BJ)": 34.3, "ωB97M-V in C-PCM": 43.0}, "energy_without_thermal_terms_by_ωB97M-V_kJ_per_mol": -53.5, "centre": "Si6", "centre's_charge": 1.94, "centre's_neighbours": [{"atoms": "Si6–O5", "group": "O(Si), which leaves", "length_ang": 2.287, "bond_order": 0.23, "charge": -1.04, "hydrogen_bonds_accepted": 2}, {"atoms": "Si6–O7", "group": "OH", "length_ang": 1.645, "bond_order": 0.74, "charge": -0.92, "hydrogen_bonds_accepted": 0, "angle_from_the_leaving_atom": 84}, {"atoms": "Si6–O8", "group": "OH", "length_ang": 1.641, "bond_order": 0.76, "charge": -0.92, "hydrogen_bonds_accepted": 0, "angle_from_the_leaving_atom": 87}, {"atoms": "Si6–F9", "group": "F", "length_ang": 1.65, "bond_order": 0.55, "charge": -0.63, "hydrogen_bonds_accepted": 0, "angle_from_the_leaving_atom": 177}, {"atoms": "Si6–O10", "group": "OH", "length_ang": 1.652, "bond_order": 0.73, "charge": -0.91, "hydrogen_bonds_accepted": 0, "angle_from_the_leaving_atom": 82}]}, {"point": "the products' complex", "molecules": "SiH₃O₄⁻ + SiH₃O₃F + NH₄⁺ + 3 H₂O", "free_energy_at_25_C_kJ_per_mol": {"ωB97M-V": 20.9, "PBE0-D3(BJ)": 7.6, "r²SCAN-D4": 2.1, "LC-ωPBE-D3(BJ)": 17.7, "ωB97M-V in C-PCM": 24.9}, "energy_without_thermal_terms_by_ωB97M-V_kJ_per_mol": -63.6, "centre": "Si6", "centre's_charge": 1.98, "centre's_neighbours": [{"atoms": "Si6–O5", "group": "O(Si), which leaves", "length_ang": 3.624, "bond_order": 0, "charge": -1.08, "hydrogen_bonds_accepted": 2}, {"atoms": "Si6–O7", "group": "OH", "length_ang": 1.622, "bond_order": 0.78, "charge": -0.94, "hydrogen_bonds_accepted": 0}, {"atoms": "Si6–O8", "group": "OH", "length_ang": 1.61, "bond_order": 0.82, "charge": -0.97, "hydrogen_bonds_accepted": 0}, {"atoms": "Si6–F9", "group": "F", "length_ang": 1.614, "bond_order": 0.61, "charge": -0.6, "hydrogen_bonds_accepted": 0}, {"atoms": "Si6–O12", "group": "OH", "length_ang": 1.635, "bond_order": 0.74, "charge": -0.93, "hydrogen_bonds_accepted": 1}]}], "barrier": {"at_25_C_kJ_per_mol": {"ωB97M-V": 42.1, "PBE0-D3(BJ)": 49.4, "r²SCAN-D4": 44.1, "LC-ωPBE-D3(BJ)": 46.1, "ωB97M-V in C-PCM": 46.6}, "range_over_the_methods_kJ_per_mol": 7.3, "that_range_as_percent_of_ωB97M-V's_barrier": 17, "by_ωB97M-V_it_runs": "from the reactants' complex to saddle 2", "its_parts_by_ωB97M-V_kJ_per_mol": {"energy_in_a_vacuum": 17.7, "the_continuum": 23.0, "zero_point_energy": -8.8, "thermal_enthalpy": -6.3, "minus_T_times_entropy": 16.5}, "the_same_rise_by_the_structures'_B3LYP-D4_kJ_per_mol": 54.9}, "rates": [{"celsius": 25, "barrier_by_ωB97M-V_kJ_per_mol": 42.1, "log10_of_the_rate_per_second_with_1_mol_per_L_of_etchant": {"ωB97M-V": 5.4, "PBE0-D3(BJ)": 4.1, "r²SCAN-D4": 5.1, "LC-ωPBE-D3(BJ)": 4.7, "ωB97M-V in C-PCM": 4.6}, "log10_of_the_dilute_rate_constant_from_the_separate_reactants_by_ωB97M-V_L_per_mol_s": 6.1}, {"celsius": 80, "barrier_by_ωB97M-V_kJ_per_mol": 52.3, "log10_of_the_rate_per_second_with_1_mol_per_L_of_etchant": {"ωB97M-V": 5.1, "PBE0-D3(BJ)": 5.3, "r²SCAN-D4": 6.1, "LC-ωPBE-D3(BJ)": 4.7, "ωB97M-V in C-PCM": 4.5}}], "net_reaction": {"about": "That bond's reaction with the neutral reagent, between separate molecules in the continuum with no explicit water, each at 1 mol/L but for water, which is pure. Against eight measured equilibria, ωB97M-V's net reactions are 28 kJ/mol (109%) too favourable for the four in which HF replaces a borate's OH, and 6 (47%) off on average for the rest.", "smiles": "O + O[Si](O)(O)O[Si](O)(O)F >> O[Si](O)(O)F + O[Si](O)(O)O", "free_energy_at_25_C_kJ_per_mol": {"ωB97M-V": 1.9, "PBE0-D3(BJ)": 2.2, "r²SCAN-D4": 1.5, "LC-ωPBE-D3(BJ)": 3.6, "CCSD(T)": 3.9, "ωB97M-V in C-PCM": 2.9}, "energy_without_thermal_terms_by_ωB97M-V_kJ_per_mol": 19.5}, "other_saddles_or_held_points": {"about": "These are the structures' own B3LYP-D4 energies, with no thermal terms, above the reactants' complex. None is on the paths above.", "list": [{"between": ["the reactants' complex", "intermediate 2"], "is_a_saddle": true, "energy_kJ_per_mol": 59.2, "changing_bonds_ang": ["O–H 1.34", "Si–O 1.88", "O–H 1.19", "O–H 1.10", "O–H 1.23"]}]}, "starts_in_the_search": 10603, "series": ["Si–OSi(OH)₃, with OH or F on the centre, in which what changes is the number of F groups on the centre", "M(OH)₂F–OM(OH)₃, in which what changes is the element M", "Si(OH)₂F–OSi(OH)₃ with each etchant"], "structures_ang": {"the separate cluster": ["O -1.373 -2.008 1.056", "Si -1.193 -0.834 -0.059", "O -0.459 -1.336 -1.431", "O -2.723 -0.322 -0.278", "O -0.245 0.373 0.488", "Si 1.176 1.127 0.499", "O 1.483 1.993 -0.837", "O 2.341 0.025 0.709", "F 1.125 2.130 1.755", "H -0.593 -2.498 1.358", "H -0.848 -2.066 -1.935", "H -2.898 0.391 -0.910", "H 0.929 2.752 -1.075", "H 3.277 0.275 0.660"], "the reactants' complex": ["O -0.243 -2.597 1.419", "Si 1.113 -2.108 0.656", "O 2.265 -3.249 0.867", "O 0.832 -1.994 -0.951", "O 1.617 -0.671 1.238", "Si 1.372 0.951 1.146", "O -0.137 1.329 0.852", "O 2.477 1.588 0.114", "F 1.863 1.515 2.583", "O -0.741 1.458 -1.728", "N -1.897 -1.093 -1.463", "O -1.199 3.639 1.703", "O -1.959 -0.508 1.315", "O 1.649 0.262 -2.189", "H -0.957 -1.911 1.489", "H 2.508 -3.509 1.769", "H 1.214 -1.231 -1.460", "H -1.035 -1.666 -1.456", "H 2.394 1.239 -0.802", "H -1.026 2.339 -2.009", "H -0.550 1.513 -0.743", "H -2.614 -1.512 -2.062", "H -1.642 -0.137 -1.788", "H -2.232 -1.004 -0.484", "H -0.790 2.777 1.414", "H -1.222 3.588 2.669", "H -2.571 -0.266 2.025", "H -1.310 0.256 1.210", "H 0.790 0.751 -2.256", "H 2.032 0.248 -3.079"], "saddle 1": ["O -1.111 1.586 0.810", "Si 0.442 1.796 1.058", "O 1.217 2.552 -0.194", "O 0.695 2.747 2.386", "O 1.233 0.365 1.343", "Si 1.812 -0.926 0.542", "O 1.021 -1.327 -0.839", "O 2.646 -2.041 1.425", "F 3.122 -0.250 -0.218", "O 0.161 -2.089 1.563", "N -1.782 1.049 -1.731", "O -1.663 -1.781 -1.046", "O -2.116 -0.702 1.401", "O 1.004 0.933 -2.474", "H -1.762 0.243 1.233", "H 1.211 2.075 -1.055", "H 1.614 2.907 2.649", "H 0.071 -1.605 -0.832", "H 3.608 -1.988 1.319", "H -2.559 1.585 -2.124", "H 0.430 -2.274 2.475", "H -1.999 0.040 -1.739", "H -1.574 1.337 -0.717", "H -0.924 1.192 -2.288", "H -2.022 -2.658 -1.247", "H -2.014 -1.537 -0.156", "H -2.816 -0.644 2.066", "H -0.701 -1.598 1.628", "H 1.102 0.050 -2.049", "H 1.655 0.961 -3.191"], "intermediate 1": ["O -1.518 1.198 0.221", "Si -0.012 1.462 0.657", "O 0.691 2.739 -0.127", "O 0.162 1.763 2.287", "O 0.967 0.174 0.411", "Si 1.095 -1.380 -0.096", "O 2.304 -2.286 0.590", "O -0.085 -2.025 -1.074", "F 2.076 -0.945 -1.457", "O 0.011 -1.991 1.338", "N -1.658 0.747 -2.392", "O 0.598 -0.678 3.574", "O -2.431 -1.119 0.998", "O 1.155 1.406 -2.593", "H -2.150 -0.184 0.720", "H 0.933 2.517 -1.051", "H -0.495 2.335 2.710", "H 3.148 -2.236 0.118", "H 0.099 -1.938 -2.021", "H -1.691 0.933 -1.327", "H 0.283 -1.592 2.218", "H -1.877 -0.235 -2.588", "H -0.692 0.956 -2.710", "H -2.323 1.345 -2.891", "H 1.524 -0.744 3.856", "H 0.497 0.240 3.229", "H -2.896 -1.011 1.841", "H -0.966 -1.743 1.230", "H 1.636 1.697 -3.382", "H 1.611 0.594 -2.288"], "saddle 2": ["O -1.455 1.364 0.472", "Si -0.001 1.993 0.766", "O 0.659 2.655 -0.589", "O -0.158 3.217 1.856", "O 1.009 0.865 1.386", "Si 1.766 -0.540 0.957", "O 1.263 -1.221 -0.476", "O 2.783 -1.260 2.062", "F 3.056 0.225 0.162", "O 0.415 -1.565 1.863", "N -1.709 0.322 -2.096", "O -1.299 -2.225 -0.852", "O -1.895 -0.851 1.337", "O 1.106 0.655 -2.457", "H -1.715 0.317 0.936", "H 0.888 2.029 -1.317", "H 0.643 3.689 2.125", "H 0.408 -1.708 -0.519", "H 3.709 -0.999 1.958", "H -1.747 -0.694 -1.893", "H 0.567 -1.630 2.819", "H -1.734 0.830 -1.176", "H -2.488 0.601 -2.699", "H -0.801 0.525 -2.550", "H -1.556 -3.158 -0.904", "H -1.694 -1.868 -0.011", "H -2.547 -0.890 2.051", "H -0.604 -1.265 1.717", "H 1.295 -0.095 -1.839", "H 1.838 0.681 -3.090"], "intermediate 2": ["O 0.266 -1.640 2.087", "Si 0.010 -0.061 1.684", "O -1.588 0.290 1.795", "O 0.779 0.980 2.686", "O 0.542 0.088 0.171", "Si 1.825 0.853 -0.733", "O 0.680 1.833 -1.493", "O 2.222 -0.635 -1.410", "F 3.084 1.618 -1.666", "O 1.668 -2.989 -0.023", "N -1.954 1.838 -0.702", "O -1.206 -1.364 -1.443", "O -3.096 -1.546 0.542", "O 2.568 1.372 0.689", "H -0.039 -1.977 2.942", "H -2.221 -0.393 1.436", "H 1.591 1.321 2.247", "H 1.042 2.450 -2.146", "H 2.968 -0.602 -2.026", "H 1.881 -2.179 -0.539", "H 1.178 -2.645 0.749", "H -2.363 2.778 -0.690", "H -0.957 1.876 -1.043", "H -0.524 -0.858 -0.944", "H -2.506 1.239 -1.325", "H -0.788 -2.218 -1.631", "H -2.514 -1.553 -0.259", "H -3.949 -1.201 0.237", "H 3.373 1.891 0.555", "H -1.969 1.434 0.252"], "saddle 3": ["O 0.829 -1.969 -2.181", "Si -0.330 -1.141 -1.350", "O -1.661 -2.120 -1.153", "O -0.624 0.123 -2.342", "O 0.068 -0.724 0.146", "Si 0.453 -2.124 1.912", "O 0.149 -0.792 2.829", "O -0.811 -3.010 1.356", "F 0.817 -3.114 3.180", "O 1.934 -2.265 1.194", "N 1.847 1.341 0.496", "O -1.610 2.384 -1.165", "O -1.544 1.090 1.230", "O 0.910 3.478 -1.098", "H 1.082 -2.844 -1.853", "H -1.976 -2.654 -1.897", "H -1.043 0.937 -1.968", "H -0.292 -0.032 2.413", "H -1.247 -2.749 0.520", "H 1.832 1.620 1.482", "H 2.041 -1.727 0.397", "H 1.177 0.535 0.349", "H 1.560 2.151 -0.103", "H 2.798 1.049 0.250", "H -2.445 2.803 -1.423", "H -1.736 2.043 -0.243", "H -1.033 0.376 0.757", "H -2.396 0.689 1.460", "H 1.278 3.464 -1.995", "H -0.026 3.182 -1.200"], "the products' complex": ["O -0.243 -2.517 0.487", "Si 0.475 -1.671 -0.756", "O -0.746 -0.808 -1.469", "O 0.937 -2.748 -1.927", "O 1.649 -0.783 -0.176", "Si -0.143 2.080 1.139", "O -0.568 2.724 -0.288", "O 1.283 1.333 1.166", "F 0.001 3.325 2.155", "O -2.893 -0.106 0.056", "N -0.482 -1.248 2.972", "O -1.343 1.163 1.765", "O 2.806 0.774 -1.995", "O 0.271 1.500 -2.514", "H -0.944 -3.150 0.272", "H -0.464 0.006 -1.955", "H 1.702 -3.308 -1.729", "H -0.251 2.314 -1.137", "H 1.417 0.453 0.637", "H -2.179 -0.389 -0.570", "H -3.486 0.456 -0.466", "H -1.147 -1.685 3.618", "H 0.428 -1.155 3.435", "H -0.383 -1.829 2.108", "H -0.828 -0.307 2.682", "H -1.997 0.741 1.130", "H 3.310 1.456 -1.525", "H 2.456 0.163 -1.281", "H 1.253 1.341 -2.443", "H 0.107 1.875 -3.392"]}, "run_times": ["search by a learned potential (OrbMol-v2) plus a model of solvation (30 atoms): 812 s on 32 vCPUs (AMD EPYC).", "convergence of saddles, with the descents to their ends, by B3LYP-D4 in C-PCM water, in PySCF, 4 runs (30 atoms): 602 to 835 s each on 16 vCPUs (AMD EPYC, Intel Xeon).", "relaxation of the lowest candidates by B3LYP-D4 in C-PCM water, in PySCF, 4 runs (30 atoms): 413 to 506 s each on 16 vCPUs (AMD EPYC).", "vibrations by B3LYP-D4 in C-PCM water, in PySCF, 7 runs (30 atoms): 614 to 1,005 s each on 32 vCPUs (AMD EPYC).", "search by a learned potential (OrbMol-v2) plus a model of solvation, 2 runs (14 to 16 atoms): 110 to 433 s each on 16 vCPUs (AMD EPYC, Intel Xeon).", "relaxation of the lowest candidates by B3LYP-D4 in C-PCM water, in PySCF (14 atoms): 283 s on 8 vCPUs (AMD EPYC).", "vibrations by B3LYP-D4 in C-PCM water, in PySCF (14 atoms): 184 s on 16 vCPUs (AMD EPYC).", "relaxation of the lowest candidates by B3LYP-D4 in C-PCM water, in PySCF, 4 runs (3 to 16 atoms): 17 to 155 s each on 4 vCPUs (AMD EPYC).", "vibrations by B3LYP-D4 in C-PCM water, in PySCF, 4 runs (3 to 16 atoms): 7 to 267 s each on 4 vCPUs (AMD EPYC).", "search by a learned potential (OrbMol-v2) plus a model of solvation, 3 runs (3 to 9 atoms): 10 to 208 s each on 4 vCPUs (AMD EPYC).", "def2-TZVPD single points in PySCF, in four functionals in SMD water, and in ωB97M-V also in C-PCM and a vacuum, 7 runs (30 atoms): 569 to 958 s each on 8 vCPUs (AMD EPYC).", "def2-TZVPD single points in PySCF, in four functionals in SMD water, and in ωB97M-V also in C-PCM and a vacuum, 5 runs (3 to 16 atoms): 18 to 247 s each on 4 vCPUs (AMD EPYC, Intel Xeon)."]}